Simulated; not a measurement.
{"material": "amorphous Ga₇Te₇₈Se₁₅", "nominal_atomic_percent": {"Ga": 7.0, "Se": 15.0, "Te": 78.0}, "how_its_cells_were_made": "A learned potential (a NEP) cooled 6 melts of about 100 atoms (starting temperature 1200 K) at 0.7 K/ps, under 0.3 GPa, and another, PET-MAD, annealed them. VASP, in r²SCAN+rVV10 without spin, then relaxed each glass's atoms and volume at 0 K. The melts were cooled under a load, which was chosen to bring six trial glasses near their measured densities. So fast a quench leaves more disorder than a real glass has, and the composition may really crystallise or unmix.", "cells": 6, "density": {"method": "The volume that VASP's r²SCAN+rVV10 gave after the learned potential's quench.", "known_error": "It was about 4% under the measured density in 32 chalcogenide glasses and films.", "g_per_cm3": 5.48}, "thermal_conductivity": {"method": "Calculated by the harmonic theory of Allen and Feldman, in r²SCAN+rVV10 without spin, by our plane-wave PAW DFT code. That relaxed each cell's atoms again at its volume, to 0.003 eV/Å, and found its force constants by perturbation theory, at 420 eV and Γ. They were interpolated to 4×4×4 wavevectors, with the long-ranged forces of the Born charges. Those forces are left out in cells 1, 3, 4 and 6, and the levels there are smeared by 0.05 eV. A mode's diffusivity sums its couplings to the others by the heat flux, and we gave that sum's delta function a Gaussian's standard deviation of 0.26 to 0.27 meV, which is four spacings of the lower half of the modes. The modes have Bose–Einstein statistics, and the structure is frozen at every temperature. Anharmonicity, the long free paths of sound waves, any electrons' heat and a film's interfaces are left out.", "known_error": "It usually reads low, and it failed its check on changes. For about 35 chalcogenide glasses and films at room temperature, it gave a median of about 0.75 of the measured value, and 0.6 to 1.15 for eight in ten. Most bulk selenides read about 0.7, as did Ge₂Sb₂Te₅, the best-measured film, while one laboratory's films and two Te-rich glasses mostly read high. It followed the changes among bulk Ge–Ga–Se glasses, but among like tellurides it did worse than assuming none. Other temperatures are unchecked, and many such glasses soften or crystallise below 600 K.", "numerical_tests": "In tests on about ten chalcogenide cells, another k-point moved the value at 300 K by up to 4%, and the recommended 500 eV by about 1% at most. Leaving out the Born charges' forces lowered it by 2 to 6%. VASP's force constants, with our own sum, gave 7% more in one cell. Twice the atoms moved GeSe₂'s by −1 ± 3%.", "cautions": ["Some of these results are doubtful; see the notes after them."], "at_300_k_w_per_m_k": 0.137, "its_standard_error_over_the_cells": 0.004, "by_cell_at_300_k_w_per_m_k": {"1": 0.121, "2": 0.144, "3": 0.144, "4": 0.136, "5": 0.133, "6": 0.146}, "thermal_diffusivity_at_300_k_mm2_per_s": 0.12, "by_temperature_w_per_m_k": {"100 K": 0.13, "150 K": 0.135, "200 K": 0.136, "250 K": 0.137, "300 K": 0.137, "400 K": 0.138, "500 K": 0.138, "600 K": 0.138}, "notes_on_the_results": {"cautions": ["In cells 1, 2 and 3, some interpolated modes away from Γ are imaginary, and are left out.", "In cell 6, halving or doubling the Gaussian changes the value at 300 K by 16%.", "In cell 6, halving or doubling the Gaussian changes the value at 100 K by 17%.", "Cell 6: Its response to a field was very uneven, or off by over 10% by the program's estimate, so it was run again without the field."]}}, "minimum_thermal_conductivity": {"method": "Cahill and Pohl's formula, for comparison, with the speeds of sound from Voigt's averages of VASP's r²SCAN+rVV10 elastic constants. For those a learned potential proposed how the ions follow a strain.", "known_error": "It reads high. For about 35 chalcogenides, the value at 300 K was a median 1.3 times the measured one, and 1.1 to 2.1 for eight in ten. Such cells' Young's moduli average about 14% under the measured ones, so the speeds are probably a little low.", "longitudinal_and_transverse_speeds_km_per_s": [2.13, 1.15], "at_300_k_w_per_m_k": 0.23, "at_high_temperature_w_per_m_k": 0.23}, "thermodynamics": {"method": "Our harmonic sums over the same r²SCAN+rVV10 modes of our DFT code, at constant volume.", "known_error": "They weren't checked against measurements. They leave out anharmonicity, expansion, the glass transition and the configurational entropy.", "heat_capacity_j_per_g_k": {"100 K": 0.176, "150 K": 0.195, "200 K": 0.203, "250 K": 0.207, "300 K": 0.209, "400 K": 0.211, "500 K": 0.212, "600 K": 0.213}, "vibrational_entropy_at_300_k_j_per_k_and_mole_of_atoms": 49.6, "zero_point_energy_mev_per_atom": 18.3}, "vibrations": {"method": "Our sums over the same harmonic r²SCAN+rVV10 modes and Allen–Feldman diffusivities of our DFT code, with the cells pooled. A participation ratio is 1 where all atoms share a mode's energy equally.", "known_error": "They weren't checked against measurements. In four cells of various glasses, VASP's wavenumbers agreed within about 5 cm⁻¹ (root mean square). So small a cell describes the lowest band poorly, and overstates a localised mode's participation ratio.", "columns": ["per cent of the modes", "their mean diffusivity in mm²/s", "per cent of the conductivity at 300 K", "their mean participation ratio at Γ", "per cent of the infrared intensity at Γ, by the Born charges of cells 2 and 5"], "by_wavenumber_per_cm": {"0 to 20": [4.3, 0.489, 17.9, 0.42, 2.4], "20 to 40": [13.3, 0.254, 28.9, 0.48, 5.6], "40 to 60": [16.0, 0.171, 23.2, 0.48, 9.9], "60 to 80": [15.4, 0.118, 15.4, 0.43, 11.3], "80 to 100": [11.1, 0.079, 7.4, 0.31, 13.4], "100 to 120": [5.9, 0.038, 1.9, 0.17, 10.3], "120 to 140": [6.8, 0.033, 1.9, 0.15, 11.3], "140 to 160": [9.1, 0.028, 2.1, 0.17, 9.3], "160 to 180": [7.5, 0.017, 1.0, 0.12, 4.9], "180 to 200": [3.0, 0.005, 0.1, 0.06, 3.1], "200 to 220": [2.8, 0.005, 0.1, 0.05, 4.3], "220 to 240": [1.9, 0.005, 0.1, 0.05, 5.4], "240 to 260": [1.3, 0.003, 0.0, 0.05, 2.3], "260 to 280": [1.0, 0.002, 0.0, 0.04, 4.8], "280 to 300": [0.4, 0.001, 0.0, 0.04, 1.7]}}, "run_times": ["r²SCAN+rVV10 relaxation, perturbation theory and Allen–Feldman sums in our DFT code, 4 runs (97 to 102 atoms): 4,741 to 6,045 s each on 16 vCPUs (AMD EPYC).", "r²SCAN+rVV10 relaxation, perturbation theory with a field and Allen–Feldman sums in our DFT code, 3 runs (98 to 102 atoms): 5,219 to 5,574 s each on 16 vCPUs (AMD EPYC)."]}